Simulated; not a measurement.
{"material": "monolayer TiS₃ on TaS₂", "family": "contacts to monolayer semiconductors", "design": {"channel": "TiS3", "contact": "TaS2", "face": null}, "system": "monolayer TiS₃ on TaS₂", "channel": "TiS₃", "contact": "TaS₂", "contact_structure": "2H", "contact_face": "(0001)", "method": "One unstrained sheet on a slab of the contact, relaxed in r²SCAN+rVV10 by our DFT code, with 0.1 eV of Gaussian smearing, from a structure that the learned potential PET-MAD had chosen and relaxed. The free sheet's HSE06 band edges, with spin–orbit shifts from r²SCAN in VASP, are placed by the electrostatic potential at the sheet's innermost atoms. The values are the cells' weighted mean.", "check_against_measurements": {"summary": "Against published spectra of 18 monolayers on clean conductors (such as those of Bruix et al.), hole barriers were 0.20 eV off (root mean square, and 0.64 at worst), and the change from one channel to another 0.13 eV off, while three monolayer transistors' electron barriers (Xing et al. and Liu et al.) were 0.16 to 0.63 eV under the calculated ones. The change from one contact to another is much less sure: in those spectra it was 0.23 eV off, no better than predicting no change (0.20), and in devices, mostly of thicker flakes that were calculated as one sheet, it was 0.34 eV off against 0.42, a gain that rests on one laboratory's series, with only 5 of 14 large calculated changes measured at half their size or more. One more measured contact gave no result, as its relaxation didn't settle. A later comparison, with one spectrum each of MoSSe, WSSe, PtTe₂, phosphorene, arsenene and PbI₂ (such as that of Sakano et al.), was worse: their hole barriers were 0.38 eV off (0.73 for phosphorene), and a change of channel 0.41 eV, against 0.73 for predicting none. Beyond those, only the dichalcogenides of Mo and W, PtSe₂, InSe and GaSe were compared. The other properties, the metallic compounds and most of the other contacts weren't.", "properties": {"electron barrier": {"bar": "missed, with an error of 0.23 eV in a change of contact in spectra, against 0.20 for predicting no change, though it met the bar in devices and, over all the spectra, for a change of channel", "least_change_taken_as_resolved": "0.45 eV"}, "hole barrier": {"bar": "missed, with an error of 0.23 eV in a change of contact in spectra, against 0.20 for predicting no change, though it met the bar in devices and, over all the spectra, for a change of channel", "least_change_taken_as_resolved": "0.45 eV"}}, "failed": {"a barrier's change between two contacts, against spectra": "an error in a change of 0.23 eV, against a bar of 0.40 and 0.20 for predicting no change, though it beat that against devices"}}, "limits": "This is an ideal, clean and static contact to an undoped sheet, unlike a metal that is evaporated straight onto one. The free sheet's edges are moved rigidly, which leaves out the contact's screening of the gap and the mixing of their states. Barriers read from transistors can be far lower. Only pure Fe, Co and Ni have spin, and no charge density wave is looked for, though a contact's free top layer can relax into one. The sheet can shift one thin slab's work function by up to about 0.3 eV.", "definitions": "The electron barrier is the sheet's conduction edge less the Fermi level, and the hole barrier the Fermi level less its valence edge. The spacing is between the two facing planes of atoms. The work of separation parts the two without letting either relax.", "free_sheet": {"structure": "ZrSe₃ type", "lattice_A": [3.401, 5.006], "ionisation_energy_eV": 5.817, "electron_affinity_eV": 4.702}, "values": {"electron_barrier_eV": 0.927, "hole_barrier_eV": 0.189, "work_function_of_slab_underside_eV": 6.095, "vacuum_level_change_on_adding_sheet_eV": -0.467, "rigid_work_of_separation_J_per_m2": 0.304, "spacing_between_outer_planes_A": 3.284}, "cells": [{"contact_thickness": "2 layers", "contact_strains": [0.039, -0.0362], "area_A2": 153.23, "weight": 1, "values": {"electron_barrier_eV": 0.927, "hole_barrier_eV": 0.189, "work_function_of_slab_underside_eV": 6.095, "vacuum_level_change_on_adding_sheet_eV": -0.467, "rigid_work_of_separation_J_per_m2": 0.304, "spacing_between_outer_planes_A": 3.284}, "largest_force_eV_per_A": 0.038, "structure_from_learned_potential": {"cell_A": [[10.203, 5.006, 0.0], [-10.203, 10.012, 0.0], [0.0, 0.0, 32.462]], "symbols": ["Ti", "Ti", "S", "S", "S", "S", "S", "S", "Ti", "Ti", "S", "S", "S", "S", "S", "S", "Ti", "Ti", "S", "S", "S", "S", "S", "S", "Ti", "Ti", "S", "S", "S", "S", "S", "S", "Ti", "Ti", "S", "S", "S", "S", "S", "S", "Ti", "Ti", "S", "S", "S", "S", "S", "S", "Ti", "Ti", "S", "S", "S", "S", "S", "S", "Ti", "Ti", "S", "S", "S", "S", "S", "S", "Ti", "Ti", "S", "S", "S", "S", "S", "S", "S", "S", "S", "S", "S", "S", "S", "S", "S", "S", "S", "S", "S", "S", "S", "S", "Ta", "Ta", "Ta", "Ta", "Ta", "Ta", "Ta", "Ta", "Ta", "Ta", "Ta", "Ta", "Ta", "Ta", "Ta", "Ta", "S", "S", "S", "S", "S", "S", "S", "S", "S", "S", "S", "S", "S", "S", "S", "S", "S", "S", "S", "S", "S", "S", "S", "S", "S", "S", "S", "S", "S", "S", "S", "S", "Ta", "Ta", "Ta", "Ta", "Ta", "Ta", "Ta", "Ta", "Ta", "Ta", "Ta", "Ta", "Ta", "Ta", "Ta", "Ta", "S", "S", "S", "S", "S", "S", "S", "S", "S", "S", "S", "S", "S", "S", "S", "S"], "positions_A": [[-3.532, 19.756, 23.959], [-1.837, 22.26, 21.285], [-3.552, 21.237, 19.789], [-1.834, 20.767, 25.462], [-3.528, 23.267, 19.778], [-1.837, 23.745, 25.448], [-3.537, 22.258, 23.047], [-1.83, 19.759, 22.192], [-0.128, 14.75, 23.938], [1.574, 17.259, 21.269], [-0.134, 16.251, 19.764], [1.567, 15.762, 25.444], [-0.119, 18.28, 19.78], [1.579, 18.734, 25.453], [-0.124, 17.255, 23.04], [1.571, 14.753, 22.168], [-0.127, 19.756, 23.956], [1.568, 22.263, 21.288], [-0.151, 21.241, 19.793], [1.571, 20.765, 25.459], [-0.121, 23.27, 19.789], [1.565, 23.745, 25.455], [-0.133, 22.258, 23.052], [1.573, 19.76, 22.187], [3.267, 9.744, 23.956], [4.963, 12.248, 21.276], [3.256, 11.223, 19.781], [4.963, 10.757, 25.46], [3.269, 13.253, 19.762], [4.968, 13.732, 25.442], [3.264, 12.246, 23.04], [4.97, 9.746, 22.192], [3.269, 14.75, 23.937], [4.972, 17.258, 21.264], [3.271, 16.249, 19.756], [4.962, 15.763, 25.444], [3.275, 18.279, 19.771], [4.981, 18.734, 25.446], [3.275, 17.254, 23.034], [4.97, 14.752, 22.171], [3.276, 19.756, 23.95], [4.973, 22.265, 21.286], [3.256, 21.253, 19.784], [4.974, 20.765, 25.454], [3.286, 23.283, 19.796], [4.97, 23.743, 25.458], [3.272, 22.26, 23.052], [4.974, 19.761, 22.18], [6.667, 14.75, 23.942], [8.369, 17.256, 21.263], [6.671, 16.242, 19.758], [8.36, 15.764, 25.449], [6.669, 18.272, 19.76], [8.38, 18.735, 25.441], [6.672, 17.254, 23.031], [8.37, 14.751, 22.178], [6.676, 19.756, 23.943], [8.377, 22.265, 21.278], [6.663, 21.257, 19.776], [8.373, 20.766, 25.447], [6.687, 23.286, 19.793], [8.377, 23.742, 25.458], [6.677, 22.26, 23.048], [8.374, 19.76, 22.172], [10.067, 14.75, 23.949], [11.766, 17.255, 21.268], [10.066, 16.233, 19.77], [11.761, 15.764, 25.455], [10.068, 18.263, 19.756], [11.776, 18.737, 25.439], [10.069, 17.253, 23.034], [11.771, 14.751, 22.186], [-0.027, -0.133, 16.355], [5.072, 2.37, 16.366], [1.88, 2.682, 16.364], [-1.31, 2.995, 16.362], [6.99, 5.182, 16.354], [3.803, 5.494, 16.353], [0.617, 5.806, 16.356], [-2.57, 6.121, 16.361], [-5.76, 6.435, 16.365], [5.703, 8.314, 16.361], [2.515, 8.629, 16.358], [-0.671, 8.944, 16.357], [-3.857, 9.258, 16.358], [-7.044, 9.569, 16.357], [1.253, 11.756, 16.365], [-1.938, 12.069, 16.366], [0.182, 1.824, 14.804], [5.288, 4.32, 14.8], [2.099, 4.634, 14.8], [-1.089, 4.948, 14.803], [7.196, 7.141, 14.804], [4.007, 7.453, 14.803], [0.819, 7.765, 14.803], [-2.368, 8.078, 14.805], [-5.555, 8.39, 14.806], [-4.277, 5.262, 14.806], [2.738, 10.584, 14.806], [-0.451, 10.898, 14.807], [-3.641, 11.211, 14.807], [3.372, 1.512, 14.806], [-8.742, 8.702, 14.803], [8.476, 4.008, 14.801], [-0.025, -0.131, 13.25], [5.075, 2.369, 13.252], [1.886, 2.682, 13.251], [-1.304, 2.996, 13.251], [6.989, 5.188, 13.249], [3.8, 5.5, 13.248], [0.611, 5.813, 13.249], [-2.578, 6.126, 13.252], [-5.765, 6.438, 13.253], [5.71, 8.317, 13.252], [2.522, 8.631, 13.251], [-0.667, 8.944, 13.252], [-3.854, 9.257, 13.253], [-7.04, 9.569, 13.252], [1.25, 11.757, 13.252], [-1.939, 12.069, 13.252], [8.715, 6.153, 10.11], [3.614, 3.65, 10.11], [0.425, 3.963, 10.11], [-2.763, 4.276, 10.11], [5.527, 6.466, 10.11], [2.338, 6.779, 10.11], [-0.85, 7.092, 10.11], [-4.039, 7.405, 10.11], [-7.227, 7.718, 10.11], [4.251, 9.595, 10.11], [1.063, 9.908, 10.11], [-2.126, 10.22, 10.11], [-5.314, 10.533, 10.11], [-8.503, 10.846, 10.11], [-0.213, 13.036, 10.11], [-3.401, 13.349, 10.11], [0.213, 1.982, 8.559], [5.314, 4.484, 8.559], [2.126, 4.797, 8.559], [-1.063, 5.11, 8.559], [7.227, 7.3, 8.559], [4.039, 7.613, 8.559], [0.85, 7.926, 8.559], [-2.338, 8.239, 8.559], [-5.527, 8.552, 8.559], [-4.251, 5.423, 8.559], [2.763, 10.742, 8.559], [-0.425, 11.055, 8.559], [-3.614, 11.368, 8.559], [3.401, 1.669, 8.559], [-8.715, 8.865, 8.559], [8.503, 4.172, 8.559], [8.715, 6.153, 7.0], [3.614, 3.65, 7.0], [0.425, 3.963, 7.0], [-2.763, 4.276, 7.0], [5.527, 6.466, 7.0], [2.338, 6.779, 7.0], [-0.85, 7.092, 7.0], [-4.039, 7.405, 7.0], [-7.227, 7.718, 7.0], [4.251, 9.595, 7.0], [1.063, 9.908, 7.0], [-2.126, 10.22, 7.0], [-5.314, 10.533, 7.0], [-8.503, 10.846, 7.0], [-0.213, 13.036, 7.0], [-3.401, 13.349, 7.0]]}, "structure_after_dft": {"cell_A": [[10.203, 5.006, 0.0], [-10.203, 10.012, 0.0], [0.0, 0.0, 32.462]], "symbols": ["Ti", "Ti", "S", "S", "S", "S", "S", "S", "Ti", "Ti", "S", "S", "S", "S", "S", "S", "Ti", "Ti", "S", "S", "S", "S", "S", "S", "Ti", "Ti", "S", "S", "S", "S", "S", "S", "Ti", "Ti", "S", "S", "S", "S", "S", "S", "Ti", "Ti", "S", "S", "S", "S", "S", "S", "Ti", "Ti", "S", "S", "S", "S", "S", "S", "Ti", "Ti", "S", "S", "S", "S", "S", "S", "Ti", "Ti", "S", "S", "S", "S", "S", "S", "S", "S", "S", "S", "S", "S", "S", "S", "S", "S", "S", "S", "S", "S", "S", "S", "Ta", "Ta", "Ta", "Ta", "Ta", "Ta", "Ta", "Ta", "Ta", "Ta", "Ta", "Ta", "Ta", "Ta", "Ta", "Ta", "S", "S", "S", "S", "S", "S", "S", "S", "S", "S", "S", "S", "S", "S", "S", "S", "S", "S", "S", "S", "S", "S", "S", "S", "S", "S", "S", "S", "S", "S", "S", "S", "Ta", "Ta", "Ta", "Ta", "Ta", "Ta", "Ta", "Ta", "Ta", "Ta", "Ta", "Ta", "Ta", "Ta", "Ta", "Ta", "S", "S", "S", "S", "S", "S", "S", "S", "S", "S", "S", "S", "S", "S", "S", "S"], "positions_A": [[-3.531, 19.755, 23.834], [-1.836, 22.257, 21.169], [-3.57, 21.228, 19.679], [-1.831, 20.77, 25.333], [-3.502, 23.26, 19.657], [-1.837, 23.748, 25.317], [-3.539, 22.257, 22.931], [-1.83, 19.756, 22.066], [-0.128, 14.748, 23.804], [1.577, 17.256, 21.144], [-0.152, 16.25, 19.643], [1.567, 15.765, 25.306], [-0.096, 18.282, 19.661], [1.582, 18.732, 25.325], [-0.12, 17.253, 22.92], [1.571, 14.75, 22.033], [-0.126, 19.754, 23.83], [1.57, 22.259, 21.175], [-0.173, 21.236, 19.685], [1.575, 20.767, 25.328], [-0.093, 23.267, 19.675], [1.565, 23.747, 25.327], [-0.133, 22.258, 22.939], [1.573, 19.756, 22.059], [3.267, 9.744, 23.83], [4.964, 12.244, 21.156], [3.24, 11.214, 19.663], [4.964, 10.761, 25.332], [3.291, 13.247, 19.637], [4.969, 13.734, 25.308], [3.263, 12.246, 22.919], [4.971, 9.743, 22.066], [3.269, 14.75, 23.804], [4.975, 17.254, 21.135], [3.255, 16.246, 19.631], [4.962, 15.768, 25.308], [3.296, 18.278, 19.642], [4.985, 18.732, 25.316], [3.278, 17.253, 22.91], [4.97, 14.749, 22.037], [3.277, 19.753, 23.822], [4.976, 22.261, 21.17], [3.231, 21.247, 19.677], [4.977, 20.766, 25.319], [3.313, 23.278, 19.683], [4.971, 23.744, 25.332], [3.274, 22.258, 22.939], [4.974, 19.756, 22.048], [6.667, 14.751, 23.81], [8.371, 17.251, 21.134], [6.656, 16.235, 19.632], [8.359, 15.77, 25.316], [6.69, 18.268, 19.628], [8.383, 18.734, 25.308], [6.673, 17.252, 22.906], [8.37, 14.748, 22.047], [6.677, 19.753, 23.811], [8.38, 22.262, 21.158], [6.64, 21.255, 19.66], [8.375, 20.768, 25.31], [6.712, 23.286, 19.678], [8.379, 23.741, 25.332], [6.68, 22.258, 22.932], [8.374, 19.756, 22.038], [10.068, 14.751, 23.821], [11.768, 17.25, 21.143], [10.051, 16.224, 19.645], [11.761, 15.77, 25.326], [10.088, 18.258, 19.626], [11.778, 18.737, 25.305], [10.068, 17.252, 22.91], [11.772, 14.748, 22.059], [0.002, -0.111, 16.348], [5.096, 2.38, 16.395], [1.9, 2.693, 16.387], [-1.296, 3.011, 16.379], [7.022, 5.201, 16.355], [3.839, 5.509, 16.363], [0.653, 5.824, 16.377], [-2.534, 6.137, 16.386], [-5.726, 6.452, 16.394], [5.714, 8.337, 16.366], [2.526, 8.66, 16.358], [-0.656, 8.976, 16.35], [-3.837, 9.288, 16.348], [-7.019, 9.596, 16.348], [1.284, 11.771, 16.397], [-1.911, 12.081, 16.397], [0.215, 1.867, 14.818], [5.305, 4.315, 14.817], [2.114, 4.647, 14.82], [-1.065, 4.976, 14.823], [7.226, 7.17, 14.817], [4.028, 7.467, 14.815], [0.842, 7.763, 14.814], [-2.348, 8.067, 14.813], [-5.534, 8.375, 14.813], [-4.251, 5.308, 14.824], [2.771, 10.636, 14.823], [-0.416, 10.953, 14.821], [-3.606, 11.266, 14.821], [3.408, 1.56, 14.82], [-8.721, 8.686, 14.813], [8.493, 3.995, 14.814], [0.001, -0.106, 13.282], [5.098, 2.38, 13.256], [1.905, 2.698, 13.262], [-1.29, 3.018, 13.268], [7.018, 5.207, 13.278], [3.833, 5.513, 13.274], [0.647, 5.822, 13.265], [-2.54, 6.132, 13.261], [-5.729, 6.446, 13.255], [5.722, 8.342, 13.277], [2.535, 8.662, 13.279], [-0.649, 8.975, 13.282], [-3.832, 9.288, 13.283], [-7.016, 9.598, 13.282], [1.282, 11.764, 13.253], [-1.911, 12.077, 13.253], [8.715, 6.153, 10.286], [3.614, 3.65, 10.286], [0.425, 3.963, 10.286], [-2.763, 4.276, 10.286], [5.527, 6.466, 10.286], [2.338, 6.779, 10.286], [-0.85, 7.092, 10.286], [-4.039, 7.405, 10.286], [-7.227, 7.718, 10.286], [4.251, 9.595, 10.286], [1.063, 9.908, 10.286], [-2.126, 10.22, 10.286], [-5.314, 10.533, 10.286], [-8.503, 10.846, 10.286], [-0.213, 13.036, 10.286], [-3.401, 13.349, 10.286], [0.213, 1.982, 8.737], [5.314, 4.484, 8.737], [2.126, 4.797, 8.737], [-1.063, 5.11, 8.737], [7.227, 7.3, 8.737], [4.039, 7.613, 8.737], [0.85, 7.926, 8.737], [-2.338, 8.239, 8.737], [-5.527, 8.552, 8.737], [-4.251, 5.423, 8.737], [2.763, 10.742, 8.737], [-0.425, 11.055, 8.737], [-3.614, 11.368, 8.737], [3.401, 1.669, 8.737], [-8.715, 8.865, 8.737], [8.503, 4.172, 8.737], [8.715, 6.153, 7.179], [3.614, 3.65, 7.179], [0.425, 3.963, 7.179], [-2.763, 4.276, 7.179], [5.527, 6.466, 7.179], [2.338, 6.779, 7.179], [-0.85, 7.092, 7.179], [-4.039, 7.405, 7.179], [-7.227, 7.718, 7.179], [4.251, 9.595, 7.179], [1.063, 9.908, 7.179], [-2.126, 10.22, 7.179], [-5.314, 10.533, 7.179], [-8.503, 10.846, 7.179], [-0.213, 13.036, 7.179], [-3.401, 13.349, 7.179]]}}], "notes_on_the_results": {"notes": ["in the slab's own method the sheet's valence edge lies at +0.04 eV from the Fermi level, so with 0.1 eV of smearing holes enter that band and hold the Fermi level there; the hole barrier uses HSE06's edge with its spin–orbit shift, which lies at −0.23 eV from that one"]}, "run_times": ["starting structure from the learned potential PET-MAD (168 atoms): 64 s on 16 vCPUs (Intel Xeon).", "r²SCAN+rVV10 relaxation in our DFT code (168 atoms): 1,909 s on 60 vCPUs (AMD EPYC).", "r²SCAN+rVV10 single point in our DFT code (168 atoms): 154 s on 60 vCPUs (AMD EPYC).", "r²SCAN+rVV10 single points on the whole and its two parts in our DFT code (168 atoms): 220 s on 60 vCPUs (AMD EPYC)."]}